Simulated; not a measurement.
{"formula": "Pd12Bi3Te", "space_group": "P4/mmm", "property": "Bader charges", "method": {"name": "r²SCAN, with Bader's analysis of the density", "program": "our DFT code", "known_error": "In our tests on over 100 crystals, our DFT code's and VASP's mean charges of an element differed by 0.01 e in the median, and by about 0.3 e at most, in perchlorates, where our DFT code's match a calculation with all the electrons."}, "notes": ["Sites are numbered by element in the order of the structure's list, and are given only where an element's atoms differ by 0.05 e or more.", "A Bader charge is not an oxidation state: in a salt it's usually smaller, and in an alloy it also counts how the atoms share the space.", "Our own script averages the atoms' charges, and gives any maximum of the density on a bond between two like atoms of a non-metal or metalloid to those atoms.", "Electrons between the atoms, as in an electride, count as an atom's unless the density has a maximum there.", "The values leave out spin–orbit coupling."], "values": {"mean_charges_e": {"Pd": -0.18, "Bi": 0.68, "Te": 0.16}, "charges_of_unlike_sites_e": {"Pd1": -0.22, "Pd2": -0.1, "Pd3": -0.22, "Pd4": -0.2, "Pd5": -0.16}, "mean_basin_volumes_Å3": {"Pd": 16.5, "Bi": 18.7, "Te": 20.5}}, "structure": {"cell": {"a": 4.07, "c": 16.601}, "sites": [["Pd", "1a", 0, 0, 0], ["Pd", "1b", 0, 0, 0.5], ["Pd", "2g", 0, 0, 0.2452], ["Pd", "4i", 0, 0.5, 0.1241], ["Pd", "4i", 0, 0.5, 0.3734], ["Bi", "1c", 0.5, 0.5, 0], ["Bi", "2h", 0.5, 0.5, 0.2541], ["Te", "1d", 0.5, 0.5, 0.5]], "relaxed_in": "r²SCAN", "starting_structure": "a calculated one from the Alexandria database"}, "ground_state": {"method": "r²SCAN", "program": "our DFT code", "energy_above_hull_meV_per_atom": 54, "magnetic_order": "none"}, "run_times": {"this_property": ["Our DFT code, r²SCAN single point with Bader charges (16 atoms, 768 k-points): 55 s on 16 vCPUs (Intel Xeon)."]}}